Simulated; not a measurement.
{"formula": "Hf2ZnSi", "space_group": "P2_1/m", "property": "plasma frequency and Fermi velocity", "method": {"name": "r²SCAN", "program": "The DFT code and BoltzTraP2 26.3.1", "known_error": "In our tests on 28 metals, its plasma frequencies missed the measured ones by 13% in the median and were mostly too high, most of all in the magnets Fe and FeSn, at 1.7 and 2.6 times the measured."}, "notes": ["BoltzTraP2 interpolated the bands from 1062 irreducible k-points. The sums over the Fermi surface are at 300 K, without spin–orbit coupling. The plasma frequency is Drude's, unscreened. All electrons are taken to have one mean free path λ, which isn't calculated. Correlations that make electrons heavier are left out."], "values": {"plasma_frequency_eV": 4.15, "rms_fermi_velocity_1e5_m_per_s": 4.82, "resistivity_times_mean_free_path_1e-16_ohm_m2": 14.3, "lowest_plasma_frequency_eV": 2.69, "highest_plasma_frequency_eV": 5.68, "resistivity_times_mean_free_path_along_best_axis_1e-16_ohm_m2": 7.39, "resistivity_times_mean_free_path_along_worst_axis_1e-16_ohm_m2": 35.5}, "structure": {"cell": {"a": 5.327, "b": 3.711, "c": 7.589, "beta": 109.9}, "sites": [["Hf", "2e", 0.2108, 0.25, 0.4245], ["Hf", "2e", 0.7241, 0.25, 0.9294], ["Zn", "2e", 0.6295, 0.25, 0.2887], ["Si", "2e", 0.1371, 0.25, 0.7902]], "relaxed_in": "r²SCAN", "starting_structure": "a calculated one from the Alexandria database"}, "ground_state": {"method": "r²SCAN", "program": "dft", "energy_above_hull_meV_per_atom": 39, "magnetic_order": "none"}, "notes_on_the_results": {"notes": ["The plasma frequency is 5.68 eV along b, 3.48 at 7° from a and 2.69 at 7° from the normal to the ab plane, with a root mean square of 4.15. On their own k-mesh, these sums have 0.50 states per eV and atom at the Fermi level.", "The resistivity times λ is 7.39 × 10⁻¹⁶ Ω m² along b, 21.3 at 10° from a and 35.5 at 10° from the normal to the ab plane, with a harmonic mean of 14.3."]}, "run_times": {"this_property": ["r²SCAN single point with band energies, 5 runs (8 atoms, 320 k-points): from 11 s (bands at 160 k-points) to 25 s (bands at 1,062 k-points) on 16 vCPUs (AMD EPYC), summing to 83 s.", "BoltzTraP2, band interpolation and Boltzmann transport, 3 runs (8 atoms, 5 bands): from 4 s (160 irreducible k-points) to 8 s (1,062 irreducible k-points) on 4 vCPUs (AMD EPYC), summing to 17 s.", "Together these used 23 vCPU-minutes."]}}